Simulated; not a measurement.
{"formula": "MnFe14Co", "space_group": "Cmmm", "property": "Bader charges", "method": {"name": "r²SCAN, with Bader's analysis of the density", "program": "our DFT code", "known_error": "In our tests on over 100 crystals, our DFT code's and VASP's mean charges of an element differed by 0.01 e in the median, and by about 0.3 e at most, in perchlorates, where our DFT code's match a calculation with all the electrons."}, "notes": ["Sites are numbered by element in the order of the structure's list, and are given only where an element's atoms differ by 0.05 e or more.", "A Bader charge is not an oxidation state: in a salt it's usually smaller, and in an alloy it also counts how the atoms share the space.", "Our own script averages the atoms' charges, and gives any maximum of the density on a bond between two like atoms of a non-metal or metalloid to those atoms.", "Electrons between the atoms, as in an electride, count as an atom's unless the density has a maximum there.", "The remaining notes are on the crystal's structure and ground state.", "r²SCAN puts the magnetic metals Cr, Fe and Co too low in energy beside many of their compounds, so one that has been made can seem unstable, most of all where that element is among its competing phases.", "r²SCAN can give a metal moments that are too large, or that the real one lacks, and can choose the wrong order."], "structure": {"cell": {"a": 5.767, "b": 8.129, "c": 8.106}, "sites": [["Mn", "2a", 0, 0, 0], ["Fe", "2c", 0.5, 0, 0.5], ["Fe", "2d", 0, 0, 0.5], ["Fe", "4e", 0.25, 0.25, 0], ["Fe", "4f", 0.25, 0.25, 0.5], ["Fe", "8n", 0, 0.2443, 0.2492], ["Fe", "8o", 0.2581, 0, 0.2517], ["Co", "2b", 0.5, 0, 0]], "relaxed_in": "r²SCAN", "starting_structure": "a calculated one from the Alexandria database"}, "values": {"mean_charges_e": {"Mn": 0.27, "Fe": 0.0, "Co": -0.3}, "charges_of_unlike_sites_e": {"Fe1": -0.04, "Fe2": 0.02, "Fe3": 0.01, "Fe4": 0.01, "Fe5": -0.02, "Fe6": 0.02}, "mean_basin_volumes_Å3": {"Mn": 11.4, "Fe": 11.9, "Co": 12.4}}, "ground_state": {"method": "r²SCAN", "program": "our DFT code", "energy_above_hull_meV_per_atom": 41, "magnetic_order": "ferromagnetic"}, "run_times": {"this_property": ["Our DFT code, r²SCAN single point with Bader charges (16 atoms, 1,024 k-points, spin-polarised): 2.8 min on 16 vCPUs (AMD EPYC)."]}}